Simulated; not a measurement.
{"formula": "C12H10AgN3O5", "space_group": "C2", "property": "orbital make-up of the electronic states", "method": {"name": "r²SCAN+rVV10, with Löwdin's projections of the states", "program": "our DFT code", "known_error": "In our tests on 61 crystals, our DFT code and VASP agreed within 0.05 eV on a centre and 1 point on a share nine times in ten, but another choice of orbitals often changes a share by 10 to 60% of itself, and typically moves a centre by 0.1 eV, or by 0.3 for an early metal's d and 0.7 for a metal's p."}, "notes": ["Our DFT code projects the states on free atoms' orbitals, made orthogonal by Löwdin's method, and our own script averages over energy, so counts and shares are approximate.", "A shell's centre is the mean energy of the middle 80% of its filled states, over all its element's atoms, and its marks are the means around their 10% and 90% points. Its count includes its share of the bonds, so a formally empty shell has one too.", "Energies are from the valence-band top, and states are counted down to −12 eV. A shell may have gaps between its marks, so its centre is a mean and needn't be a level. Weight in a distant band can pull a mark far out, and the centre too.", "The shares of the highest filled and the lowest empty state are means over any states that are degenerate with them. Those within 0.3 eV can differ, since a flatter band nearby can outweigh that state.", "The rest of the states lies in shells that aren't named, such as most elements' outer s, or in no orbital, as between the atoms. Most metals' empty p shells aren't projected on, so their neighbours' counts and shares take in part of that weight.", "The remaining notes are on the crystal's structure and ground state.", "r²SCAN+rVV10 puts Cu's and Ag's filled d levels too high, so such a compound's gap is typically 0.6 to 1.1 eV too narrow, and can close."], "caution": "Some of these results are doubtful; see the notes after them.", "structure": {"cell": {"a": 22.259, "b": 7.771, "c": 3.545, "beta": 90.96}, "sites": [["Ag", "2a", 0, -0.003, 0], ["C", "4c", 0.0945, 0.2225, 0.4112], ["C", "4c", 0.1248, 0.9396, 0.4023], ["C", "4c", 0.148, 0.2733, 0.5865], ["C", "4c", 0.1552, 0.4568, 0.6763], ["C", "4c", 0.1791, 0.9796, 0.5807], ["C", "4c", 0.1912, 0.1491, 0.6742], ["O", "2a", 0, 0.4556, 0], ["O", "4c", 0.044, 0.6978, 0.8727], ["O", "4c", 0.1963, 0.5147, 0.8687], ["N", "2a", 0, 0.616, 0], ["N", "4c", 0.0828, 0.0586, 0.3191], ["H", "4c", 0.06, 0.3167, 0.3412], ["H", "4c", 0.1137, 0.8092, 0.3187], ["H", "4c", 0.1192, 0.5407, 0.5638], ["H", "4c", 0.211, 0.8783, 0.6451], ["H", "4c", 0.2331, 0.1845, 0.8143]], "relaxed_in": "r²SCAN+rVV10", "starting_structure": "a measured one from the Crystallography Open Database"}, "values": {"filled_shells": {"Ag 4d": {"electrons_per_atom": 9.8, "centre_eV": -1.89, "lower_mark_eV": -3.5, "upper_mark_eV": -0.5}, "C 2p": {"electrons_per_atom": 2.6, "centre_eV": -5.67, "lower_mark_eV": -9.8, "upper_mark_eV": -2.1}, "O 2p": {"electrons_per_atom": 4.5, "centre_eV": -3.73, "lower_mark_eV": -8.3, "upper_mark_eV": -0.8}, "N 2p": {"electrons_per_atom": 2.8, "centre_eV": -5.71, "lower_mark_eV": -8.9, "upper_mark_eV": -2.0}, "H 1s": {"electrons_per_atom": 0.7, "centre_eV": -6.48, "lower_mark_eV": -10.3, "upper_mark_eV": -2.8}}, "shares_within_0.3_eV_of_the_valence_band_top_percent": {"O 2p": 39, "Ag 4d": 36, "N 2p": 11, "C 2p": 4, "H 1s": 1, "the rest": 9}, "shares_within_0.3_eV_of_the_conduction_band_bottom_percent": {"C 2p": 74, "O 2p": 16, "N 2p": 5, "the rest": 4}, "shares_of_the_highest_filled_state_percent": {"Ag 4d": 51, "N 2p": 20, "O 2p": 8, "C 2p": 6, "H 1s": 2, "the rest": 14}, "shares_of_the_lowest_empty_state_percent": {"C 2p": 70, "O 2p": 15, "N 2p": 10, "Ag 4d": 1, "the rest": 5}}, "ground_state": {"method": "r²SCAN+rVV10", "program": "our DFT code", "energy_above_hull_meV_per_atom": 408, "magnetic_order": "none"}, "notes_on_the_results": {"notes": ["What a shell has below the lowest energy that is counted, as in the 2s bands of N, O and F, is left out, so its count can be short. That limit may run through a band here, so the marks and centres of H 1s may depend on it.", "The remaining notes are on the crystal's structure and ground state.", "Its volume ends 5% smaller than in the measured structure from which it began. The calculation leaves out thermal and zero-point expansion."]}, "run_times": {"this_property": ["Our DFT code, r²SCAN+rVV10 single point with density of states (31 atoms, 112 k-points, 1,024-point k-mesh for the density of states): 98 s on 16 vCPUs (AMD EPYC)."]}}